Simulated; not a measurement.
{"formula": "SrMn(PO4)2", "space_group": "C2/m", "property": "refractive index and optical absorption", "method": {"name": "r²SCAN+U by independent particles, moved to HSE06's gap, without excitons, local fields, phonons or spin–orbit coupling", "program": "dft", "known_error": "We have no test on magnets, and in our tests on 54 other crystals with direct gaps over 1.2 eV, it missed the refractive index measured below the gap by 3% on average."}, "notes": ["In a magnet one shift for all transitions is crude, and those within an ion's own shell, which colour many such crystals, are missing.", "The onsets share the error of HSE06's gap. In our tests on 44 magnetic insulators of 3d metals, HSE06 missed the measured gap, mostly an edge of absorption, by 0.7 eV on average, and was usually too wide.", "The remaining notes are on the crystal's structure and ground state.", "In our tests on oxides, the gap in r²SCAN with a U missed measured ones by 0.5 eV on average, and was about as often too wide as too narrow.", "r²SCAN+U can choose the wrong magnetic order, or give one to a crystal that really has none."], "values": {"refractive_index_at_long_wavelengths": 1.89, "electronic_permittivity": 3.57, "refractive_index_at_589_nm": 1.96, "refractive_index_at_589_nm_by_polarisation": {"at 34° from a": 1.92, "at 7° from b": 1.98, "at 31° from c": 1.99}, "birefringence_at_long_wavelengths": 0.047, "birefringence_at_589_nm": 0.065, "abbe_number": 15, "onset_of_direct_absorption_at_1_per_μm_eV": 3.48, "onset_above_band_gap_eV": 0.17, "onset_of_direct_absorption_at_10_per_μm_eV": 3.74, "direct_absorption_at_589_nm_per_μm": 0, "efficiency_of_an_ideal_solar_cell_0.5_μm_thick_by_direct_absorption_percent": 1.4}, "structure": {"cell": {"a": 7.866, "b": 5.122, "c": 7.309, "beta": 94.15}, "sites": [["Sr", "2a", 0, 0, 0], ["Mn", "2c", 0, 0, 0.5], ["P", "4i", 0.3685, 0, 0.7063], ["O", "4i", 0.2337, 0, 0.5455], ["O", "4i", 0.3086, 0, 0.8977], ["O", "8j", 0.0171, 0.2535, 0.3115]], "relaxed_in": "r²SCAN+U (U = 1.7 eV on Mn)", "starting_structure": "a calculated one from the Open Quantum Materials Database"}, "ground_state": {"method": "r²SCAN+U", "program": "dft", "energy_above_hull_meV_per_atom": 0, "magnetic_order": "antiferromagnetic"}, "notes_on_the_results": {"notes": ["Every transition is moved up by 1.19 eV, which makes the least direct gap 3.33 eV, as in HSE06. That is also its band gap, to within 0.02 eV.", "The transition across r²SCAN+U's least direct gap is forbidden or nearly so: its Kane energy 2|p|²/m is under 0.01 eV. No transition at that point up to 3.0 eV higher has a mean Kane energy of 1 eV.", "Some polarisation reaches 1 per μm at 3.41 eV, and at 3.85 eV all of them do, a spread of 0.44 eV.", "Up to 10 eV, the mean ε₂, smoothed, has peaks of 3.0 at 4.6 eV, 3.6 at 5.3 eV, 2.4 at 6.1 eV and 0.83 at 7.9 eV."]}, "run_times": {"this_property": ["HSE06 single point with band energies (24 atoms, 45 k-points, bands at 5 k-points, spin-polarised): 6.2 min on 16 vCPUs (AMD EPYC).", "r²SCAN+U single point with independent-particle optics, 2 runs (24 atoms, 144 k-points, spin-polarised): 49 s (1 k-point for the optics, 54 empty bands) and 32 min (87 empty bands) on 16 vCPUs (AMD EPYC).", "Together these used 10 vCPU-hours."]}}